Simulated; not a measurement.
{"material": "amorphous Zr₀.₆Y₀.₄O₁.₈ on 4H-SiC", "family": "amorphous insulators on GaN and silicon carbide", "design": {"channel": "4H-SiC", "host": "Zr", "guest": "Y", "share": 0.4, "nitrogen": 0}, "what": "one cell of amorphous Zr₀.₆Y₀.₄O₁.₈", "formula": "Y14Zr21O63", "method": "Quenched from the melt with the learned potential PET-MAD, which also gave the vibrations, and relaxed with its cell in r²SCAN (our DFT code). The gap with vibrations is from one snapshot, so its difference from the gap at rest is noisy. A gap is at Γ. It passes over one filled level for every 20 anions, and up to as many empty ones that are spread over fewer than ten atoms. The optical permittivity is from r²SCAN in VASP.", "check_against_measurements": {"summary": "Barriers for holes were compared with 18 photoemission values from three groups, mostly of simple oxides on GaN. A change of insulator within one group's values was 0.63 eV off, against 1.03 eV for predicting no change, but among the metal oxides alone it was hardly better than predicting no change. Barriers for electrons failed the same check (1.6 eV off, no better than no change), and oxynitrides, the interface's own dipole and the other properties are unchecked.", "properties": {"barrier for holes": {"bar": "missed, with an error in a change of 0.63 eV, where 0.5 was allowed and predicting no change gives 1.03", "least_change_taken_as_resolved": "0.65 eV"}}, "failed": {"barrier for electrons": "an error in a change of 1.63 eV, against a bar of 0.50 and 1.60 for predicting no change"}}, "known_limit": "Against 12 measured cases on GaN and SiC, ten of this method's conduction edges were within about 0.8 eV, as often high as low. MgO's was about 3 eV too low, and that of an oxide of Al and Ti 1.5 eV too high. So a change in the barrier for electrons between insulators was no better than predicting none.", "caveats": ["By our own rule, a cell is partly crystallised if its cations' strongest Bragg peak is over half a perfect crystal's. Glassy ones have 0.15 to 0.4 of it, and some lie between.", "The hybrid's gaps of these glasses can miss those of real films by about 2 eV either way. Silica's is 9.9 eV against a measured 8.9 (Afanas'ev and Stesmans, 2000), and MgO's barriers on GaN are 2.3 eV for holes and 0.1 for electrons, against a measured 1.2 and 2.8 (Supardan and colleagues, 2019)."], "quench_ps": 13.8, "partly_crystallised": false, "density_g_cm3": 5.375, "optical_permittivity_zz": 4.353, "gap_ev": {"r2scan": 4.317, "hse06": 5.392, "dielectric_dependent_pbe0": 5.964, "dielectric_dependent_pbe0_with_vibrations": 5.659}, "cations": {"Y": {"anions_around": 7.286, "median_bond_angstrom": 2.349}, "Zr": {"anions_around": 6.286, "median_bond_angstrom": 2.127}}, "largest_force_left_ev_angstrom": 0.054, "structure_from_learned_potential": {"lattice_angstrom": [[10.866, 0.0, 0.0], [0.0, 10.866, 0.0], [0.0, 0.0, 10.866]], "sites_fractional": [["O", 0.5269, 0.887, 0.8371], ["Y", 0.6885, 0.6781, 0.4082], ["Zr", 0.9048, 0.1157, 0.0173], ["Y", 0.6181, 0.994, 0.0002], ["O", 0.5937, 0.8667, 0.3238], ["O", 0.3345, 0.1889, 0.7529], ["O", 0.2302, 0.245, 0.9893], ["Y", 0.1832, 0.0243, 0.0537], ["Y", 0.932, 0.8531, 0.8702], ["Zr", 0.439, 0.5996, 0.5858], ["O", 0.2617, 0.8322, 0.0989], ["O", 0.4274, 0.2542, 0.5328], ["Zr", 0.1487, 0.0643, 0.7353], ["Zr", 0.7105, 0.9833, 0.3972], ["O", 0.6525, 0.5825, 0.9668], ["O", 0.2029, 0.2262, 0.4597], ["O", 0.6845, 0.2259, 0.6209], ["O", 0.9863, 0.9754, 0.7128], ["Zr", 0.5167, 0.1633, 0.6627], ["O", 0.0676, 0.4333, 0.3114], ["Zr", 0.743, 0.5856, 0.7891], ["Y", 0.8437, 0.129, 0.7076], ["O", 0.7593, 0.9478, 0.5925], ["O", 0.327, 0.7103, 0.429], ["O", 0.8, 0.0465, 0.2462], ["Zr", 0.1678, 0.6462, 0.0799], ["O", 0.0959, 0.2411, 0.6878], ["O", 0.8284, 0.2981, 0.346], ["O", 0.2315, 0.9313, 0.845], ["Zr", 0.9338, 0.5565, 0.5817], ["O", 0.5105, 0.9895, 0.617], ["O", 0.406, 0.4483, 0.6926], ["Zr", 0.654, 0.7027, 0.1014], ["O", 0.4937, 0.3563, 0.9845], ["O", 0.8187, 0.5204, 0.4187], ["O", 0.3048, 0.7098, 0.6795], ["Y", 0.9764, 0.868, 0.5338], ["O", 0.0583, 0.9032, 0.3256], ["O", 0.3913, 0.0294, 0.9976], ["O", 0.7725, 0.6598, 0.6104], ["O", 0.359, 0.3371, 0.242], ["Zr", 0.3716, 0.8393, 0.9299], ["O", 0.1089, 0.4647, 0.549], ["O", 0.5897, 0.3563, 0.3104], ["O", 0.1972, 0.1262, 0.2256], ["Y", 0.4029, 0.8066, 0.2561], ["O", 0.0269, 0.6807, 0.192], ["O", 0.5731, 0.1656, 0.8521], ["Y", 0.173, 0.328, 0.1684], ["O", 0.0779, 0.7182, 0.9285], ["O", 0.7256, 0.1603, 0.0436], ["Zr", 0.1515, 0.0481, 0.3903], ["O", 0.5554, 0.6463, 0.74], ["O", 0.181, 0.9672, 0.5709], ["O", 0.7589, 0.7713, 0.8231], ["O", 0.3395, 0.976, 0.3725], ["O", 0.8339, 0.8324, 0.3871], ["O", 0.8032, 0.0164, 0.8746], ["Y", 0.356, 0.8744, 0.5503], ["O", 0.3176, 0.654, 0.9307], ["O", 0.5719, 0.5129, 0.4782], ["O", 0.9184, 0.5238, 0.7785], ["O", 0.5363, 0.1283, 0.1712], ["O", 0.6528, 0.4225, 0.7916], ["Zr", 0.1592, 0.642, 0.7781], ["Zr", 0.9157, 0.8316, 0.215], ["Zr", 0.2626, 0.3423, 0.613], ["Zr", 0.686, 0.3219, 0.9423], ["O", 0.5412, 0.7619, 0.5436], ["Y", 0.4239, 0.1701, 0.3345], ["Zr", 0.3983, 0.2033, 0.9369], ["O", 0.0296, 0.673, 0.457], ["Y", 0.0052, 0.2902, 0.4659], ["O", 0.1085, 0.477, 0.0368], ["Y", 0.886, 0.4777, 0.2261], ["O", 0.7668, 0.8485, 0.0746], ["Y", 0.053, 0.3432, 0.8813], ["O", 0.5085, 0.8193, 0.072], ["O", 0.2785, 0.5802, 0.2267], ["Zr", 0.6964, 0.2158, 0.2224], ["O", 0.9898, 0.9467, 0.0686], ["O", 0.1872, 0.4605, 0.7797], ["O", 0.8579, 0.2626, 0.8699], ["O", 0.7902, 0.6606, 0.2193], ["O", 0.867, 0.3699, 0.5864], ["O", 0.987, 0.2564, 0.0983], ["Zr", 0.4487, 0.4779, 0.3126], ["O", 0.6284, 0.1493, 0.4023], ["O", 0.745, 0.3809, 0.1106], ["O", 0.5373, 0.6326, 0.2445], ["Zr", 0.6346, 0.8357, 0.6911], ["Zr", 0.1709, 0.5774, 0.3947], ["Y", 0.4645, 0.519, 0.8711], ["O", 0.9802, 0.0898, 0.4776], ["O", 0.3264, 0.4783, 0.4664], ["O", 0.0218, 0.7233, 0.684], ["O", 0.0572, 0.1101, 0.8994], ["Zr", 0.7051, 0.3567, 0.4781]]}, "structure_after_r2scan": {"lattice_angstrom": [[10.692, -0.225, -0.11], [-0.225, 10.754, 0.335], [-0.11, 0.335, 11.217]], "sites_fractional": [["O", 0.5289, 0.8771, 0.8437], ["Y", 0.6865, 0.6915, 0.4138], ["Zr", 0.8799, 0.1316, 0.0487], ["Y", 0.6214, 0.9846, 0.981], ["O", 0.6003, 0.8848, 0.3264], ["O", 0.3056, 0.1774, 0.7133], ["O", 0.2725, 0.26, 0.0051], ["Y", 0.1747, 0.0325, 0.0859], ["Y", 0.9256, 0.8839, 0.8945], ["Zr", 0.4393, 0.5889, 0.5837], ["O", 0.2535, 0.8269, 0.0954], ["O", 0.4531, 0.26, 0.5248], ["Zr", 0.1483, 0.0548, 0.7293], ["Zr", 0.7317, 0.9997, 0.3883], ["O", 0.7119, 0.5791, 0.9679], ["O", 0.1988, 0.2115, 0.4723], ["O", 0.6778, 0.2056, 0.6316], ["O", 0.9606, 0.988, 0.7174], ["Zr", 0.4988, 0.1573, 0.6784], ["O", 0.0665, 0.4132, 0.3144], ["Zr", 0.7583, 0.605, 0.7795], ["Y", 0.8541, 0.1838, 0.7338], ["O", 0.7382, 0.9367, 0.5671], ["O", 0.3156, 0.7047, 0.429], ["O", 0.7953, 0.0789, 0.2169], ["Zr", 0.162, 0.6474, 0.0693], ["O", 0.0669, 0.2328, 0.6904], ["O", 0.8223, 0.2961, 0.3573], ["O", 0.2599, 0.9031, 0.7819], ["Zr", 0.9337, 0.5462, 0.5675], ["O", 0.4855, 0.9822, 0.6302], ["O", 0.4183, 0.4233, 0.6863], ["Zr", 0.6523, 0.6925, 0.097], ["O", 0.5205, 0.3883, 0.9797], ["O", 0.7977, 0.5138, 0.4334], ["O", 0.3089, 0.6652, 0.6852], ["Y", 0.9403, 0.8679, 0.5648], ["O", 0.0823, 0.9059, 0.2768], ["O", 0.3796, 0.0214, 0.0041], ["O", 0.7932, 0.6759, 0.5991], ["O", 0.367, 0.3415, 0.2533], ["Zr", 0.3601, 0.8488, 0.9299], ["O", 0.1045, 0.4541, 0.5462], ["O", 0.6037, 0.3837, 0.3034], ["O", 0.2181, 0.1362, 0.2458], ["Y", 0.4059, 0.8166, 0.2638], ["O", 0.0066, 0.6719, 0.1626], ["O", 0.5349, 0.1581, 0.8581], ["Y", 0.1834, 0.34, 0.1761], ["O", 0.0671, 0.7278, 0.9117], ["O", 0.6843, 0.1927, 0.038], ["Zr", 0.1409, 0.0338, 0.3881], ["O", 0.5647, 0.6374, 0.7408], ["O", 0.1481, 0.9555, 0.5634], ["O", 0.7691, 0.7965, 0.7979], ["O", 0.3312, 0.9651, 0.3906], ["O", 0.8468, 0.8446, 0.3769], ["O", 0.8027, 0.0457, 0.8979], ["Y", 0.3214, 0.8551, 0.5732], ["O", 0.3078, 0.6579, 0.9333], ["O", 0.5688, 0.5123, 0.4802], ["O", 0.9441, 0.5438, 0.7604], ["O", 0.5069, 0.1573, 0.1804], ["O", 0.7043, 0.4248, 0.7844], ["Zr", 0.1322, 0.6299, 0.7758], ["Zr", 0.921, 0.8239, 0.2113], ["Zr", 0.2584, 0.3338, 0.608], ["Zr", 0.713, 0.3744, 0.9555], ["O", 0.5297, 0.7598, 0.5415], ["Y", 0.4103, 0.1643, 0.3573], ["Zr", 0.4454, 0.2068, 0.0113], ["O", 0.0055, 0.6404, 0.4103], ["Y", 0.9977, 0.2734, 0.4664], ["O", 0.1215, 0.472, 0.0245], ["Y", 0.8866, 0.4973, 0.26], ["O", 0.7671, 0.8391, 0.0604], ["Y", 0.0975, 0.3105, 0.897], ["O", 0.5123, 0.8149, 0.0729], ["O", 0.2612, 0.5736, 0.2265], ["Zr", 0.685, 0.2408, 0.222], ["O", 0.972, 0.9604, 0.0746], ["O", 0.2064, 0.4514, 0.7872], ["O", 0.8834, 0.2795, 0.9054], ["O", 0.7749, 0.6693, 0.2329], ["O", 0.8631, 0.3531, 0.5869], ["O", 0.0402, 0.2129, 0.0892], ["Zr", 0.4502, 0.4832, 0.3233], ["O", 0.6287, 0.1545, 0.3935], ["O", 0.7932, 0.3814, 0.1259], ["O", 0.5293, 0.6447, 0.2507], ["Zr", 0.6157, 0.8414, 0.6831], ["Zr", 0.1709, 0.5706, 0.393], ["Y", 0.4114, 0.5109, 0.8523], ["O", 0.9582, 0.0679, 0.4424], ["O", 0.3245, 0.4695, 0.4688], ["O", 0.0604, 0.7098, 0.6276], ["O", 0.0988, 0.0776, 0.8981], ["Zr", 0.6885, 0.3418, 0.4829]]}, "run_times": ["r²SCAN and HSE06 on the channel's crystal in our DFT code (8 atoms): 8 s on 16 vCPUs (Intel Xeon).", "melt, quench and vibrations of the glass with PET-MAD, 6 runs (98 atoms): 1,517 to 1,562 s each on 4 vCPUs (AMD EPYC).", "r²SCAN relaxation of the glass in our DFT code, 6 runs (98 atoms): 111 to 409 s each on 16 vCPUs (AMD EPYC).", "levels of the glass in our DFT code, once with HSE06 and twice with dielectric-dependent PBE0, 6 runs (98 atoms): 197 to 481 s each on 16 vCPUs (AMD EPYC, Intel Xeon).", "melt and quench of the insulator on the channel with PET-MAD, 10 runs (278 atoms): 1,093 to 1,462 s each on 16 vCPUs (AMD EPYC).", "r²SCAN relaxation of the stack in our DFT code, 10 runs (374 atoms): 188 to 637 s each on 16 vCPUs (AMD EPYC, Intel Xeon)."]}